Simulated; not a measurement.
{"material": "amorphous ZrO₂", "defect": "interstitial Ti", "method": "These results are calculated by density functional theory, in the hybrid HSE06 unless a key names another functional. The film is modelled by 6 periodic cells, with no surface, which were chosen from 12 for a low energy and a wide gap. First the learned potential PET-MAD-S 1.6 quenched them from the melt at about 70 K/ps, with springs to keep hot anions from pairing. r²SCAN then aged each by keeping whichever of over 100 local disturbances lowered it, and r²SCAN+rVV10 relaxed it to zero stress. Plain r²SCAN then relaxed its atoms once more. Each site is a random hollow of a cell. The film only relaxes about the defect, and isn't melted or annealed with it, so an impurity that was there during growth may be bonded otherwise. The search can move the defect by a bond or more, and to another place at each charge. Our plane-wave PAW DFT code relaxed each charge at fixed volume and spin, first in r²SCAN (500 eV) from distorted starts and from the neighbouring charges' structures, and then in HSE06 (450 eV) from the best of those, at Γ. Spin–orbit coupling and zero-point motion are left out. Charged cells have Kumagai and Oba's correction, and vertical levels that of Gake et al., both in our own code, with the film's dielectric constants from perturbation theory in r²SCAN, at Γ in one to three of its cells.", "known_error": "In our tests, mostly on vacancies, H and main-group guests in oxides and nitrides, a site's thermodynamic level in HSE06 moved by 0.05 eV in VASP at the same structures (root mean square), by 0.2 in a cell four times as large, and by 0.2 with 60% more starts, which moved a mean of six sites by 0.1. Most hardly moved, and a few by 1 eV or more. Those starts moved HSE06's vertical levels by 0.4 eV, and formation energies in both HSE06 and r²SCAN by 0.2, apart from two sites in Si₃N₄. Where we compared them, HSE06's gaps of such cells lay from about 1.5 eV under measured ones (SiO₂ and AlN) to about 1 over (Nb₂O₅), so whether a level near an edge is in a real film's gap isn't settled.", "check_against_measurements": "In HSE06, eleven vertical levels in amorphous oxides were 0.9 eV from measured absorption, photoemission and detrapping energies (root mean square), which misses our bar of 0.6, though an absorption also has the attraction that these leave out. The error in a change was 1.2 eV, against 2.1 for predicting none. HSE06's thermodynamic levels in two silicate glasses failed against redox potentials in melts: under 80% of pairs were in order, and changes were worse than predicting none. A melt compensates each charge and these cells don't, and the errors follow the defect's charge, by about 1 eV for each unit.", "definitions": "A level is the Fermi level at which two relaxed charges are equal in energy, whatever barrier lies between them. A vertical level keeps the atoms of its first charge, and has no attraction between electron and hole. Each method's edges are its own highest filled and lowest empty levels of the same cell with nothing added. They can be tail states, and they and the film's own traps can lie on the miscoordinated atoms that a fast quench leaves. U is the level at which a charge gains an electron less that at which it loses one. It is given only at sites where every carrier is on or beside the defect, and the spin on the Ti changes in both steps with no bond between anions made or broken, so its mean needn't be the difference of the mean levels. A carrier counts as spread if under about half of it lies in a sphere of 15 atoms' volume. So small a cell can't hold a shallow, hydrogen-like state. A state with no unpaired electron is spin-restricted. Each method has its own state of each charge, which is the lowest that it found, except that one with a spread carrier has to be 0.7 eV lower to count, and one with a carrier trapped elsewhere 0.5 eV. Charges that weren't tried can be lower, as the film itself can trap further carriers. A bond is any contact within 0.45 Å of the covalent radii's sum that no third atom bridges at over 80°. Formation energies have the Fermi level at the method's own valence edge, and exchange atoms with ω-Ti. They leave out what the glass itself gained, where undoing the defect shows a gain. If the Ti held all the change, its formal valence would be the charge. An atom's spin or share is that in its Voronoi cell.", "charges_tried": ["+4", "+3", "+2", "+1", "0"], "site": "1 of 6", "place_angstrom": [4.42, 10.33, 10.05], "the_host_cells_atoms_by_number_of_bonds_in_r2scan": {"O": {"2": 1, "3": 48, "4": 23}, "Zr": {"5": 1, "6": 12, "7": 23}}, "structure_before_relaxing_made_from_the_r2scan_host": {"lattice_angstrom": [[10.781, -0.243, 0.271], [-0.239, 11.402, 0.036], [0.272, 0.034, 10.858]], "positions_angstrom": {"O1": [11.08, 0.84, 10.55], "O2": [0.97, 1.37, 7.25], "O3": [10.12, 6.13, 8.56], "O4": [5.57, 4.63, 1.1], "O5": [1.54, 9.35, 1.35], "O6": [9.0, 8.12, 9.72], "O7": [5.75, 11.24, 7.45], "O8": [2.54, 5.81, 5.42], "O9": [9.94, 6.13, 0.72], "O10": [10.01, 3.56, 1.99], "O11": [0.52, 10.02, 9.43], "O12": [8.1, 4.27, 5.64], "O13": [11.04, 8.69, 3.85], "O14": [5.45, 4.95, 3.89], "O15": [10.36, 9.97, 7.36], "O16": [4.99, 7.62, 0.93], "O17": [-0.52, 7.84, 6.15], "O18": [5.62, 1.86, 1.36], "O19": [8.41, 4.07, 10.84], "O20": [6.07, 11.73, 3.92], "O21": [2.15, 5.17, 8.2], "O22": [10.06, 2.67, 4.63], "O23": [7.68, 6.67, 6.72], "O24": [0.89, 3.88, 10.21], "O25": [4.41, 1.62, 6.08], "O26": [2.54, 5.73, 0.32], "O27": [3.29, 10.88, 4.7], "O28": [9.12, -0.2, 4.6], "O29": [1.23, 0.35, 2.14], "O30": [2.76, -0.11, 10.47], "O31": [3.28, 3.02, 0.6], "O32": [5.83, 7.79, 3.59], "O33": [5.27, 1.02, 9.83], "O34": [-0.43, 5.56, 4.37], "O35": [0.93, 6.89, 2.11], "O36": [8.14, 5.87, 2.97], "O37": [4.39, 6.22, 8.71], "O38": [1.71, 8.08, 8.19], "O39": [9.53, 9.22, 1.45], "O40": [6.79, 6.54, 9.44], "O41": [3.18, 8.34, 5.77], "O42": [7.19, 1.91, 5.92], "O43": [7.02, 2.24, 8.62], "O44": [8.09, 4.61, 8.17], "O45": [1.83, 4.36, 2.76], "O46": [7.95, 9.43, 6.35], "O47": [5.34, 3.95, 9.29], "O48": [3.11, 2.7, 8.68], "O49": [8.62, 0.52, 7.54], "O50": [9.14, 12.41, 2.06], "O51": [3.34, 8.42, 10.37], "O52": [5.46, 3.86, 6.73], "O53": [7.6, 7.27, 0.99], "O54": [1.35, 13.51, 4.16], "O55": [4.26, 8.84, 8.1], "O56": [7.71, 1.47, 0.09], "O57": [8.6, 8.17, 4.15], "O58": [2.2, 3.26, 6.22], "O59": [4.01, -0.4, 2.04], "O60": [6.9, -1.09, 1.78], "O61": [2.76, 11.06, 7.49], "O62": [4.19, 2.66, 3.62], "O63": [8.66, 10.75, 9.94], "O64": [9.89, 2.33, 8.91], "O65": [3.8, 6.16, 2.57], "O66": [6.35, 9.64, 9.93], "O67": [5.17, 6.74, 6.21], "O68": [7.3, 2.79, 3.3], "O69": [0.91, -0.24, 4.74], "O70": [3.38, 8.62, 3.16], "O71": [10.54, 3.9, 6.92], "O72": [5.75, 9.67, 5.21], "Zr73": [6.19, 6.28, 2.16], "Zr74": [4.95, 2.17, 7.93], "Zr75": [7.76, 9.18, 0.33], "Zr76": [7.16, 0.15, 9.12], "Zr77": [3.02, 6.83, 7.28], "Zr78": [8.75, 6.02, 10.06], "Zr79": [9.77, 7.43, 2.54], "Zr80": [0.27, 10.77, 0.55], "Zr81": [10.62, 0.96, 3.77], "Zr82": [2.57, 9.82, 9.11], "Zr83": [2.13, -1.22, 3.24], "Zr84": [5.73, 3.05, 4.8], "Zr85": [5.13, 9.99, 3.16], "Zr86": [10.4, 0.12, 8.64], "Zr87": [6.22, 5.5, 7.68], "Zr88": [3.86, 4.08, 2.33], "Zr89": [1.07, 3.33, 8.03], "Zr90": [9.64, 2.4, 0.26], "Zr91": [5.27, 7.92, 9.79], "Zr92": [7.38, -0.11, 5.74], "Zr93": [3.96, 6.89, 4.46], "Zr94": [7.01, 7.96, 5.35], "Zr95": [8.51, 2.8, 7.26], "Zr96": [2.76, 7.63, 1.37], "Zr97": [10.51, 8.19, 8.39], "Zr98": [3.4, 4.5, 9.7], "Zr99": [1.14, 4.1, 4.72], "Zr100": [0.68, 5.1, 1.08], "Zr101": [4.07, 1.07, 11.47], "Zr102": [4.12, 10.05, 6.43], "Zr103": [8.82, 4.11, 3.72], "Zr104": [6.63, 3.13, 10.69], "Zr105": [2.4, 1.22, 5.74], "Zr106": [7.3, 1.0, 2.21], "Zr107": [9.49, 5.68, 6.56], "Zr108": [9.9, 9.42, 5.4], "Ti109": [4.42, 10.33, 10.05]}}, "gap_in_hse06_ev": 5.28, "gap_in_r2scan_ev": 4.11, "levels": [{"charges": "+4/+3", "above_valence_edge_in_hse06_ev": 2.72, "below_conduction_edge_in_hse06_ev": 2.56, "above_valence_edge_in_r2scan_ev": 2.47}, {"charges": "+3/+2", "above_valence_edge_in_hse06_ev": 3.64, "below_conduction_edge_in_hse06_ev": 1.64, "above_valence_edge_in_r2scan_ev": 2.82}, {"charges": "+2/+1", "above_valence_edge_in_hse06_ev": 4.34, "below_conduction_edge_in_hse06_ev": 0.94, "above_valence_edge_in_r2scan_ev": 3.37}, {"charges": "+1/0", "above_valence_edge_in_hse06_ev": 4.65, "below_conduction_edge_in_hse06_ev": 0.63, "above_valence_edge_in_r2scan_ev": 3.69}], "vertical_levels": [{"from_charge": "+4", "to_charge": "+3", "above_valence_edge_in_hse06_ev": 3.82, "below_conduction_edge_in_hse06_ev": 1.46}, {"from_charge": "+3", "to_charge": "+4", "above_valence_edge_in_hse06_ev": 1.59, "below_conduction_edge_in_hse06_ev": 3.69}, {"from_charge": "+3", "to_charge": "+2", "above_valence_edge_in_hse06_ev": 4.54, "below_conduction_edge_in_hse06_ev": 0.74}, {"from_charge": "+2", "to_charge": "+3", "above_valence_edge_in_hse06_ev": 2.64, "below_conduction_edge_in_hse06_ev": 2.64}, {"from_charge": "+1", "to_charge": "+2", "above_valence_edge_in_hse06_ev": 3.37, "below_conduction_edge_in_hse06_ev": 1.91}, {"from_charge": "0", "to_charge": "+1", "above_valence_edge_in_hse06_ev": 3.89, "below_conduction_edge_in_hse06_ev": 1.39}], "u_by_charge_in_hse06_ev": {"+3": 0.92, "+2": 0.7, "+1": 0.31}, "states_in_hse06": [{"charge": "+4", "unpaired_electrons": 0, "lowest_of_the_charges_tried_at_fermi_levels": "below 2.72 eV", "formation_energy_in_r2scan_ev": -10.17, "correction_included_in_hse06_ev": 1.98, "bonds_of_the_added_Ti": "O at 1.85, O at 1.95, O at 1.96, O at 1.97, O at 2.02, O at 2.05 Å", "other_minima": [{"uncorrected_energy_over_this_in_hse06_ev": 0.17, "unpaired_electrons": 0}], "unpaired_electrons_tried_in_either_method": [0], "starts": {"HSE06": 3, "r²SCAN": 12}, "largest_force_ev_per_angstrom": 0.013, "relaxed_positions_of_atoms_that_moved_over_0.15_angstrom": {"O1": [11.18, 0.98, 10.39], "O4": [5.59, 4.41, 1.31], "O5": [1.36, 9.26, 1.33], "O7": [6.05, 10.62, 7.21], "O8": [2.35, 5.86, 5.42], "O9": [10.01, 6.35, 0.85], "O10": [9.88, 3.71, 1.93], "O11": [0.58, 10.19, 9.43], "O12": [8.16, 4.06, 5.66], "O13": [11.46, 8.57, 4.03], "O14": [4.8, 4.48, 4.22], "O16": [4.86, 7.27, 0.54], "O18": [5.14, 1.24, 0.41], "O19": [8.33, 4.2, 10.73], "O22": [10.17, 2.71, 4.44], "O23": [7.6, 6.56, 6.31], "O26": [2.44, 5.88, 0.19], "O27": [3.56, 10.76, 4.5], "O28": [9.04, 0.07, 4.18], "O29": [1.61, 0.41, 2.14], "O30": [2.94, 0.0, 10.57], "O31": [3.12, 3.19, 0.72], "O32": [5.87, 7.83, 3.28], "O33": [4.94, 0.22, 9.03], "O35": [1.23, 6.85, 2.16], "O36": [7.55, 5.83, 3.38], "O38": [1.77, 8.11, 8.37], "O39": [9.62, 9.53, 1.32], "O40": [6.91, 6.74, 9.09], "O42": [7.08, 1.74, 6.01], "O43": [6.9, 2.01, 8.81], "O46": [8.2, 9.32, 5.86], "O47": [5.3, 3.86, 9.41], "O49": [8.66, 0.46, 7.4], "O50": [9.67, 12.35, 1.9], "O51": [3.71, 9.09, 10.47], "O52": [5.59, 3.71, 6.78], "O53": [7.46, 7.3, 0.79], "O54": [1.55, 13.55, 4.16], "O55": [4.19, 8.74, 8.02], "O56": [7.75, 1.72, 0.68], "O57": [9.02, 8.17, 3.77], "O59": [4.14, -0.61, 1.79], "O60": [7.08, -1.06, 1.86], "O61": [2.73, 10.9, 7.18], "O62": [4.34, 2.23, 3.04], "O63": [8.55, 10.89, 9.91], "O65": [3.97, 6.2, 2.51], "O66": [6.21, 9.79, 10.16], "O67": [4.94, 6.56, 6.17], "O70": [3.46, 8.56, 3.03], "O72": [5.9, 9.43, 5.05], "Zr73": [6.17, 6.3, 1.95], "Zr75": [7.86, 9.29, 0.33], "Zr76": [7.12, -0.02, 8.78], "Zr79": [10.44, 7.85, 2.31], "Zr80": [0.35, 11.07, 0.49], "Zr81": [10.85, 1.02, 3.73], "Zr82": [2.56, 9.97, 8.93], "Zr83": [2.31, -1.3, 3.25], "Zr84": [5.67, 2.69, 4.77], "Zr87": [6.2, 5.5, 7.48], "Zr88": [3.78, 4.19, 2.49], "Zr91": [5.33, 7.9, 9.56], "Zr92": [7.5, -0.25, 5.59], "Zr93": [3.82, 6.78, 4.48], "Zr94": [7.35, 7.76, 4.74], "Zr96": [2.89, 7.64, 1.23], "Zr101": [3.68, 1.43, 12.37], "Zr102": [4.25, 9.87, 6.29], "Zr106": [7.83, 0.82, 2.53], "Zr108": [10.16, 9.25, 5.43], "Ti109": [4.59, 10.9, 10.76]}}, {"charge": "+3", "unpaired_electrons": 1, "carriers": "on or beside the defect", "lowest_of_the_charges_tried_at_fermi_levels": "above 2.72 eV and below 3.64 eV", "formation_energy_in_r2scan_ev": -7.7, "correction_included_in_hse06_ev": 1.27, "bonds_of_the_added_Ti": "O at 1.91, O at 1.98, O at 2.04, O at 2.09, O at 2.12, O at 2.16 Å", "atoms_with_most_spin": [{"atom": "Ti109", "spin": 0.79}], "other_minima": [{"uncorrected_energy_over_this_in_hse06_ev": 0.23, "unpaired_electrons": 1}, {"uncorrected_energy_over_this_in_hse06_ev": 0.69, "unpaired_electrons": 1}], "unpaired_electrons_tried_in_either_method": [1], "starts": {"HSE06": 5, "r²SCAN": 16}, "largest_force_ev_per_angstrom": 0.014, "relaxed_positions_of_atoms_that_moved_over_0.15_angstrom": {"O1": [11.16, 1.0, 10.39], "O4": [5.59, 4.4, 1.33], "O5": [1.36, 9.27, 1.33], "O7": [6.06, 10.63, 7.19], "O8": [2.35, 5.87, 5.42], "O9": [10.03, 6.36, 0.86], "O10": [9.89, 3.72, 1.94], "O11": [0.57, 10.2, 9.43], "O12": [8.18, 4.07, 5.67], "O13": [11.47, 8.59, 4.02], "O14": [4.82, 4.4, 4.23], "O16": [4.87, 7.27, 0.56], "O18": [5.18, 1.37, 0.39], "O19": [8.36, 4.2, 10.74], "O22": [10.16, 2.71, 4.45], "O23": [7.61, 6.56, 6.31], "O26": [2.42, 5.92, 0.16], "O27": [3.57, 10.76, 4.51], "O28": [9.05, 0.06, 4.17], "O29": [1.6, 0.44, 2.15], "O30": [2.87, 0.06, 10.58], "O31": [3.07, 3.26, 0.71], "O32": [5.87, 7.83, 3.28], "O33": [4.96, 0.23, 9.02], "O35": [1.24, 6.85, 2.18], "O36": [7.54, 5.82, 3.4], "O38": [1.78, 8.13, 8.37], "O39": [9.61, 9.53, 1.32], "O40": [6.91, 6.7, 9.1], "O42": [7.11, 1.73, 5.97], "O43": [6.92, 2.02, 8.8], "O46": [8.21, 9.31, 5.85], "O49": [8.65, 0.46, 7.4], "O50": [9.68, 12.36, 1.91], "O51": [3.67, 9.02, 10.47], "O52": [5.63, 3.67, 6.79], "O53": [7.47, 7.27, 0.79], "O54": [1.53, 13.57, 4.2], "O56": [7.78, 1.72, 0.68], "O57": [9.03, 8.15, 3.78], "O59": [4.13, -0.61, 1.8], "O60": [7.07, -1.06, 1.84], "O61": [2.72, 10.9, 7.19], "O62": [4.28, 2.18, 2.99], "O63": [8.55, 10.9, 9.92], "O65": [3.97, 6.17, 2.52], "O66": [6.29, 9.71, 10.08], "O67": [4.94, 6.55, 6.15], "O70": [3.46, 8.57, 3.04], "O72": [5.9, 9.43, 5.04], "Zr73": [6.16, 6.29, 1.96], "Zr74": [4.86, 2.23, 8.04], "Zr76": [7.11, -0.03, 8.79], "Zr79": [10.45, 7.86, 2.31], "Zr80": [0.34, 11.09, 0.49], "Zr81": [10.86, 1.03, 3.74], "Zr82": [2.57, 10.02, 8.98], "Zr83": [2.33, -1.26, 3.23], "Zr84": [5.65, 2.61, 4.73], "Zr87": [6.2, 5.48, 7.46], "Zr88": [3.77, 4.14, 2.51], "Zr91": [5.33, 7.89, 9.56], "Zr92": [7.52, -0.26, 5.58], "Zr93": [3.81, 6.81, 4.47], "Zr94": [7.35, 7.76, 4.74], "Zr95": [8.36, 2.76, 7.29], "Zr96": [2.89, 7.64, 1.24], "Zr101": [3.68, 1.43, 12.19], "Zr102": [4.26, 9.89, 6.31], "Zr106": [7.84, 0.81, 2.51], "Zr108": [10.17, 9.25, 5.43], "Ti109": [4.61, 10.8, 10.77]}}, {"charge": "+2", "unpaired_electrons": 2, "carriers": "on or beside the defect", "lowest_of_the_charges_tried_at_fermi_levels": "above 3.64 eV and below 4.34 eV", "formation_energy_in_r2scan_ev": -4.88, "correction_included_in_hse06_ev": 0.7, "bonds_of_the_added_Ti": "O at 2.05, O at 2.07, O at 2.13, O at 2.13, O at 2.14, O at 2.21 Å", "atoms_with_most_spin": [{"atom": "Ti109", "spin": 1.38}, {"atom": "Zr82", "spin": 0.13, "from_the_added_atom_angstrom": 2.8, "bonds": "O at 2.03, O at 2.09, O at 2.10, O at 2.14, O at 2.20, O at 2.28, O at 2.63 Å"}], "other_minima": [{"uncorrected_energy_over_this_in_hse06_ev": 0.15, "unpaired_electrons": 2}, {"uncorrected_energy_over_this_in_hse06_ev": 0.41, "unpaired_electrons": 0}, {"uncorrected_energy_over_this_in_hse06_ev": 0.42, "unpaired_electrons": 2}], "unpaired_electrons_tried_in_either_method": [0, 2], "starts": {"HSE06": 6, "r²SCAN": 20}, "largest_force_ev_per_angstrom": 0.033, "relaxed_positions_of_atoms_that_moved_over_0.15_angstrom": {"O1": [11.16, 1.02, 10.39], "O4": [5.6, 4.41, 1.32], "O5": [1.35, 9.28, 1.35], "O6": [9.11, 8.24, 9.73], "O7": [6.09, 10.62, 7.18], "O8": [2.37, 5.87, 5.42], "O9": [10.05, 6.37, 0.85], "O10": [9.9, 3.73, 1.95], "O11": [0.6, 10.22, 9.43], "O12": [8.2, 4.08, 5.68], "O13": [11.47, 8.61, 4.02], "O14": [4.82, 4.41, 4.23], "O16": [4.92, 7.34, 0.62], "O17": [-0.39, 7.79, 6.21], "O18": [5.23, 1.39, 0.38], "O19": [8.38, 4.21, 10.75], "O22": [10.18, 2.72, 4.46], "O23": [7.63, 6.58, 6.34], "O26": [2.45, 5.91, 0.19], "O27": [3.58, 10.77, 4.52], "O28": [9.06, 0.06, 4.17], "O29": [1.61, 0.45, 2.15], "O30": [2.88, 0.06, 10.6], "O31": [3.09, 3.25, 0.7], "O32": [5.87, 7.81, 3.31], "O33": [4.93, 0.32, 8.9], "O35": [1.24, 6.86, 2.19], "O36": [7.56, 5.83, 3.42], "O38": [1.81, 8.15, 8.35], "O39": [9.61, 9.54, 1.31], "O40": [6.9, 6.68, 9.14], "O42": [7.11, 1.74, 5.97], "O43": [6.94, 2.06, 8.8], "O46": [8.22, 9.32, 5.86], "O50": [9.68, 12.37, 1.91], "O51": [3.61, 8.92, 10.47], "O52": [5.67, 3.69, 6.78], "O53": [7.51, 7.27, 0.82], "O54": [1.54, 13.57, 4.21], "O56": [7.79, 1.75, 0.69], "O57": [9.04, 8.16, 3.78], "O59": [4.11, -0.62, 1.85], "O60": [7.06, -1.06, 1.83], "O61": [2.69, 10.88, 7.15], "O62": [4.31, 2.18, 2.98], "O63": [8.54, 10.94, 9.94], "O65": [3.98, 6.16, 2.53], "O67": [4.98, 6.55, 6.15], "O72": [5.91, 9.44, 5.04], "Zr73": [6.18, 6.29, 1.96], "Zr74": [4.85, 2.23, 8.05], "Zr76": [7.06, -0.01, 8.81], "Zr79": [10.45, 7.88, 2.31], "Zr80": [0.36, 11.1, 0.49], "Zr81": [10.87, 1.03, 3.73], "Zr82": [2.64, 10.08, 9.01], "Zr83": [2.34, -1.24, 3.23], "Zr84": [5.65, 2.62, 4.73], "Zr87": [6.21, 5.48, 7.48], "Zr88": [3.78, 4.13, 2.5], "Zr91": [5.31, 7.88, 9.58], "Zr92": [7.53, -0.25, 5.59], "Zr94": [7.35, 7.76, 4.76], "Zr95": [8.35, 2.77, 7.3], "Zr96": [2.9, 7.65, 1.26], "Zr101": [3.73, 1.4, 12.15], "Zr102": [4.27, 9.9, 6.32], "Zr106": [7.85, 0.81, 2.51], "Zr108": [10.18, 9.26, 5.43], "Ti109": [4.65, 10.75, 10.76]}}, {"charge": "+1", "unpaired_electrons": 1, "carriers": "on or beside the defect", "lowest_of_the_charges_tried_at_fermi_levels": "above 4.34 eV and below 4.65 eV", "formation_energy_in_r2scan_ev": -1.51, "correction_included_in_hse06_ev": 0.31, "bonds_of_the_added_Ti": "O at 2.04, O at 2.06, O at 2.12, O at 2.16, O at 2.18, O at 2.67 Å", "atoms_with_most_spin": [{"atom": "Ti109", "spin": 1.12}, {"atom": "Zr101", "spin": -0.38, "from_the_added_atom_angstrom": 2.7, "bonds": "O at 2.05, O at 2.14, O at 2.15, O at 2.24, O at 2.27, O at 2.32 Å"}, {"atom": "Zr82", "spin": 0.16, "from_the_added_atom_angstrom": 2.8, "bonds": "O at 2.02, O at 2.08, O at 2.08, O at 2.13, O at 2.15, O at 2.25 Å"}], "other_minima": [{"uncorrected_energy_over_this_in_hse06_ev": 0.0, "unpaired_electrons": 3, "carriers": "some trapped elsewhere in the film"}, {"uncorrected_energy_over_this_in_hse06_ev": 0.11, "unpaired_electrons": 1}, {"uncorrected_energy_over_this_in_hse06_ev": 0.14, "unpaired_electrons": 3, "carriers": "some away from the defect"}, {"uncorrected_energy_over_this_in_hse06_ev": 0.35, "unpaired_electrons": 1}, {"uncorrected_energy_over_this_in_hse06_ev": 0.47, "unpaired_electrons": 3, "carriers": "some trapped elsewhere in the film"}], "unpaired_electrons_tried_in_either_method": [1, 3], "starts": {"HSE06": 9, "r²SCAN": 24}, "largest_force_ev_per_angstrom": 0.045, "relaxed_positions_of_atoms_that_moved_over_0.15_angstrom": {"O4": [5.61, 4.5, 1.26], "O5": [1.31, 9.23, 1.42], "O7": [5.95, 10.9, 7.23], "O8": [2.35, 5.84, 5.4], "O9": [10.03, 6.37, 0.84], "O10": [9.91, 3.73, 1.95], "O11": [0.56, 10.16, 9.44], "O12": [8.15, 4.12, 5.65], "O13": [11.37, 8.64, 4.07], "O14": [4.9, 4.62, 4.15], "O16": [4.95, 7.54, 0.77], "O18": [5.58, 1.49, 1.03], "O19": [8.36, 4.24, 10.8], "O20": [6.19, 11.62, 3.87], "O23": [7.58, 6.56, 6.41], "O26": [2.46, 5.89, 0.23], "O27": [3.58, 10.75, 4.58], "O28": [9.33, -0.22, 4.6], "O29": [1.48, 0.43, 2.17], "O30": [2.86, -0.04, 10.62], "O31": [3.32, 3.2, 0.58], "O33": [5.14, 0.66, 9.33], "O35": [1.17, 6.84, 2.23], "O36": [7.61, 5.84, 3.38], "O39": [9.57, 9.49, 1.34], "O40": [6.85, 6.64, 9.25], "O46": [8.11, 9.28, 6.07], "O51": [3.53, 8.86, 10.5], "O52": [5.61, 3.74, 6.73], "O56": [7.82, 1.71, 0.23], "O57": [8.93, 8.24, 3.84], "O59": [4.03, -0.68, 1.95], "O61": [2.85, 11.0, 7.3], "O62": [4.26, 2.29, 3.19], "O67": [4.94, 6.52, 6.25], "O69": [1.1, -0.22, 4.76], "O72": [5.91, 9.47, 5.12], "Zr76": [7.11, 0.09, 8.87], "Zr79": [10.37, 7.85, 2.4], "Zr80": [0.38, 10.97, 0.5], "Zr82": [2.59, 9.99, 9.03], "Zr83": [2.29, -1.25, 3.31], "Zr84": [5.62, 2.79, 4.75], "Zr92": [7.51, -0.23, 5.61], "Zr93": [3.87, 6.73, 4.48], "Zr94": [7.32, 7.8, 4.89], "Zr101": [3.73, 1.32, 12.17], "Zr102": [4.26, 9.89, 6.35], "Zr108": [10.07, 9.42, 5.44], "Ti109": [4.62, 10.69, 10.87]}}, {"charge": "0", "unpaired_electrons": 0, "carriers": "on or beside the defect", "lowest_of_the_charges_tried_at_fermi_levels": "above 4.65 eV", "formation_energy_in_r2scan_ev": 2.19, "bonds_of_the_added_Ti": "O at 1.98, O at 2.02, O at 2.13, O at 2.13, O at 2.20 Å", "other_minima": [{"uncorrected_energy_over_this_in_hse06_ev": -0.09, "unpaired_electrons": 2, "carriers": "some trapped elsewhere in the film"}, {"uncorrected_energy_over_this_in_hse06_ev": 0.15, "unpaired_electrons": 0}, {"uncorrected_energy_over_this_in_hse06_ev": 0.22, "unpaired_electrons": 2}, {"uncorrected_energy_over_this_in_hse06_ev": 0.29, "unpaired_electrons": 0}, {"uncorrected_energy_over_this_in_hse06_ev": 0.3, "unpaired_electrons": 4, "carriers": "some trapped elsewhere in the film"}, {"uncorrected_energy_over_this_in_hse06_ev": 0.54, "unpaired_electrons": 4, "carriers": "some away from the defect"}], "unpaired_electrons_tried_in_either_method": [0, 2, 4], "starts": {"HSE06": 7, "r²SCAN": 19}, "largest_force_ev_per_angstrom": 0.042, "relaxed_positions_of_atoms_that_moved_over_0.15_angstrom": {"O4": [5.62, 4.51, 1.24], "O5": [1.3, 9.23, 1.42], "O7": [5.94, 10.94, 7.28], "O8": [2.37, 5.82, 5.4], "O9": [10.04, 6.37, 0.84], "O10": [9.91, 3.74, 1.95], "O13": [11.37, 8.64, 4.08], "O14": [4.95, 4.64, 4.12], "O16": [4.96, 7.54, 0.77], "O18": [5.64, 1.62, 1.18], "O19": [8.37, 4.21, 10.8], "O23": [7.59, 6.57, 6.42], "O26": [2.48, 5.85, 0.24], "O27": [3.59, 10.75, 4.56], "O28": [9.33, -0.2, 4.61], "O29": [1.49, 0.43, 2.17], "O30": [2.81, 0.0, 10.62], "O31": [3.36, 3.18, 0.56], "O33": [5.25, 0.79, 9.5], "O35": [1.17, 6.83, 2.23], "O36": [7.63, 5.86, 3.39], "O39": [9.56, 9.48, 1.36], "O40": [6.84, 6.67, 9.25], "O46": [8.11, 9.3, 6.09], "O51": [3.44, 8.75, 10.48], "O52": [5.6, 3.76, 6.73], "O55": [4.24, 8.71, 8.02], "O56": [7.83, 1.65, 0.19], "O57": [8.93, 8.25, 3.85], "O59": [4.04, -0.73, 1.9], "O61": [2.86, 11.0, 7.26], "O62": [4.25, 2.3, 3.25], "O65": [3.93, 6.14, 2.5], "O66": [6.26, 9.74, 10.02], "O67": [4.97, 6.52, 6.23], "O69": [1.11, -0.22, 4.76], "O72": [5.92, 9.49, 5.13], "Zr76": [7.15, 0.12, 8.9], "Zr79": [10.37, 7.85, 2.4], "Zr80": [0.38, 10.97, 0.49], "Zr82": [2.57, 9.97, 8.99], "Zr83": [2.3, -1.25, 3.29], "Zr84": [5.64, 2.8, 4.74], "Zr92": [7.51, -0.21, 5.62], "Zr93": [3.88, 6.73, 4.47], "Zr94": [7.32, 7.81, 4.9], "Zr101": [3.78, 1.26, 12.12], "Zr102": [4.27, 9.88, 6.34], "Zr108": [10.07, 9.43, 5.45], "Ti109": [4.47, 10.69, 10.7]}}]}